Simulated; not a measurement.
{"formula": "MnCu4Ga", "space_group": "Cmmm", "property": "electric field gradients and quadrupole couplings", "method": {"name": "r²SCAN", "program": "dft", "known_error": "In our tests on 74 crystals, none a known magnet or with a U, 83 quadrupole couplings lay typically 10% from the measured ones, but small ones can be far off, and in four salts with nearly degenerate d orbitals Fe's Mössbauer splittings were mostly 1.6 to 3 times too large."}, "notes": ["The gradients are for atoms at rest. Vzz is the tensor's principal value of largest size. A coupling is the size of eQVzz/h, for the isotope's tabulated quadrupole moment Q (Stone, IAEA, INDC(NDS)-0833, 2021). A site's number counts its element's sites in the structure's order.", "The gradients are those of the magnetic state, whose order, uneven filling of the orbitals or slight distortion can give a site a gradient or an asymmetry that the structure's symmetry forbids. Where it makes a site's atoms differ, the largest is given. An NQR line leaves out the hyperfine field of that order, which would split it.", "The remaining notes are on the crystal's structure and ground state.", "r²SCAN can give a metal moments that are too large, or that the real one lacks, and can choose the wrong order."], "caution": "Some of these results are doubtful; see the notes after them.", "values": {"sites": {"Mn": {"Vzz_1e21_V_per_m2": -1.48, "asymmetry": 0.31, "isotope": "55Mn", "quadrupole_coupling_size_MHz": 11.8, "highest_NQR_line_MHz": 3.48}, "Cu1": {"Vzz_1e21_V_per_m2": -1.19, "asymmetry": 0.89, "Vzz_axis": "along b (towards a neighbouring Mn)", "isotope": "63Cu", "quadrupole_coupling_size_MHz": 6.31, "highest_NQR_line_MHz": 3.55}, "Cu2": {"Vzz_1e21_V_per_m2": -0.7, "asymmetry": 0.2, "Vzz_axis": "along c", "isotope": "63Cu", "quadrupole_coupling_size_MHz": 3.71, "highest_NQR_line_MHz": 1.87}, "Ga": {"Vzz_1e21_V_per_m2": 1.25, "asymmetry": 0.81, "isotope": "69Ga", "quadrupole_coupling_size_MHz": 5.15, "highest_NQR_line_MHz": 2.85}}}, "structure": {"cell": {"a": 4.244, "b": 8.289, "c": 4.234}, "sites": [["Mn", "2a", 0, 0, 0], ["Cu", "4i", 0, 0.3307, 0], ["Cu", "4j", 0, 0.1707, 0.5], ["Ga", "2c", 0.5, 0, 0.5]], "relaxed_in": "r²SCAN", "starting_structure": "a calculated one from the Alexandria database"}, "ground_state": {"method": "r²SCAN", "program": "dft", "energy_above_hull_meV_per_atom": 40, "magnetic_order": "ferromagnetic"}, "notes_on_the_results": {"notes": ["At Cu2, a coarser mesh of k-points changes the gradient by 6%.", "By Löwdin's projections, Cu1's d orbitals hold 9.75 electrons, and dxy + dx²−y² − (dxz + dyz)/2 − dz² is +0.01, with z along the axis of Vzz; Cu2's d orbitals hold 9.75 electrons, and dxy + dx²−y² − (dxz + dyz)/2 − dz² is −0.01, with z along the axis of Vzz. These counts move charge from anions to cations, so they compare only between sites with like neighbours, and to about 0.03 electron. A positive imbalance makes Vzz more positive, but uneven p orbitals, which aren't counted, often outweigh it.", "At Mn and Ga, a coarser mesh of k-points may change the gradient by up to a quarter, or by 0.04 × 10²¹ V/m² where it is small.", "Where the asymmetry is near 1, Vzz's sign and axis say little."]}, "run_times": {"this_property": ["r²SCAN single point with electric field gradients, 2 runs (6 atoms, spin-polarised): 47 s (2,430 k-points) and 85 s (5,400 k-points) on 16 vCPUs (AMD EPYC).", "r²SCAN single point (6 atoms, 1,152 k-points, spin-polarised): 91 s on 4 vCPUs (AMD EPYC).", "Together these used 41 vCPU-minutes."]}}